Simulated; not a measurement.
{"formula": "Ba3Ge2Bi2", "space_group": "Immm", "property": "optical response and colour of a metal", "method": {"name": "r²SCAN+rVV10", "program": "dft", "known_error": "In our tests on 21 metals, its reflectance near 633 nm missed the measured one by 4 percentage points in the median, but by 19 to 28 in copper, TiN and AuAl₂, and in an earlier test by 38 in VN."}, "notes": ["The spectrum is that of independent particles, without local fields or spin–orbit coupling. The free electrons' damping isn't calculated, but taken as 0.1 eV. The transitions between bands are smeared by 0.1 eV, and their lifetimes, which would smooth peaks and dips, are left out.", "A reflectance is a flat surface's at normal incidence, and the colour is that of its mirror reflection in daylight. They and ε are means over polarisations. The film is free-standing and has that mean ε, and the sunlight is AM1.5G. The sphere is far smaller than the wavelength, and a value for a range is a mean over photon energy. The dip is the lowest clear local minimum from 390 to 750 nm, and its place is only rough.", "The lowest plasmon is taken as the first energy at which ε₁ rises through zero with an ε₂ under 2, or under 5 if that zero is sharp. The strongest peak of energy loss can lie far higher. Over 8 eV ε₁ often grazes zero, so the plasmon can be many eV wide, and another zero could have counted. Its energy hasn't been tested against measurement."], "structure": {"cell": {"a": 4.982, "b": 5.151, "c": 19.991}, "sites": [["Ba", "2a", 0, 0, 0], ["Ba", "4j", 0.5, 0, 0.3219], ["Ge", "4i", 0, 0, 0.436], ["Bi", "4j", 0.5, 0, 0.138]], "relaxed_in": "r²SCAN+rVV10", "starting_structure": "a calculated one from the Alexandria database"}, "values": {"unscreened_plasma_energy_of_free_electrons_eV": 2.53, "least_unscreened_plasma_energy_over_polarisations_eV": 1.54, "polarisation_of_plasmon_and_onset": "along b", "lowest_plasmon_eV": 10.32, "interband_onset_eV": null, "reflectance_percent": {"450 nm": 39, "550 nm": 34, "633 nm": 35, "650 nm": 36}, "permittivity_at_633_nm": {"ε1": 4.7, "ε2": 8.0}, "dip_in_reflectance": {"wavelength_nm": 520, "reflectance_percent": 33}, "interband_ε2": {"0.5 eV": 18, "0.75 eV": 22, "1 eV": 18, "1.25 eV": 14, "1.5 eV": 12, "2 eV": 7.8, "3 eV": 13, "5 eV": 6.5}, "colour_CIELAB": {"L*": 65, "a*": 3, "b*": -5, "C*": 6}, "sunlight_absorbed_by_an_opaque_piece_percent": 59, "daylight_through_a_10_nm_film_percent": 44, "width_of_hyperbolic_range_eV": 0.16, "absorption_of_a_small_sphere_in_water_um2_per_um3": {"400 to 700 nm": 13, "700 to 1350 nm": 6.8}, "mean_interband_ε2_from_800_to_2500_nm": 17}, "ground_state": {"method": "r²SCAN+rVV10", "program": "dft", "energy_above_hull_meV_per_atom": 138, "magnetic_order": "none"}, "notes_on_the_results": {"notes": ["The free electrons' plasma energy is 2.53 eV (2.2 along a, 3.4 along b and 1.5 along c). The plasmon is given for light polarised along b, where the crystal conducts best. That polarisation's ε₁ first rises through zero at 1.91 eV, but with an ε₂ of 11 that is too damped to count as a plasmon. The lowest zero that is sharp, or has little loss, is the plasmon at 10.32 eV.", "Up to 8 eV, the mean ε₂ of the transitions between bands has local peaks of 22 at 0.7 eV and 14 at 3.1 eV. For light polarised along b, the ε₂ of the transitions between bands is already over 1 at 0.3 eV, the lowest energy that is looked at, so no onset is given. A clear window, in which it stays under 1 just above the plasmon, is looked for only where the plasmon lies under 5 eV.", "At 633 nm, depending on the polarisation, it reflects 31% along a, 41% along b and 32% along c, a contrast of 10 points.", "The absorption of a small sphere of it in water has no strong, clear peak between 0.5 and 5 eV, but rises to 80 μm² per μm³ by 5 eV. The sphere's plasmon needs ε₁ near −3.5 and a small ε₂.", "From 0.34 eV to 0.50 eV the crystal is hyperbolic: ε₁ is negative for one polarisation and positive for another, and in both larger in size than ε₂. The loss matters least at 0.43 eV, where ε is −14 + 9.3i along a, −39 + 46i along b and 24 + 16i along c. Its lower end is set by the positive ε₁, and just beyond it ε is 15 + 16i along c. Its upper end is set by the negative ε₁, and just beyond it ε is −7.0 + 7.4i along a."]}, "run_times": {"this_property": ["r²SCAN+rVV10 single point with independent-particle optics (7 atoms, 243 k-points, 128 bands, k·p interpolation between the k-points): 84 s on 4 vCPUs (AMD EPYC)."]}}